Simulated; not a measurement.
{"formula": "Ca2MnP2", "space_group": "Ibam", "property": "electric field gradients and quadrupole couplings", "method": {"name": "r²SCAN", "program": "dft", "known_error": "In our tests on 74 crystals, none a known magnet or with a U, 83 quadrupole couplings lay typically 10% from the measured ones, but small ones can be far off, and in four salts with nearly degenerate d orbitals Fe's Mössbauer splittings were mostly 1.6 to 3 times too large."}, "notes": ["The gradients are for atoms at rest. Vzz is the tensor's principal value of largest size. A coupling is the size of eQVzz/h, for the isotope's tabulated quadrupole moment Q (Stone, IAEA, INDC(NDS)-0833, 2021).", "The gradients are those of the magnetic state, whose order, uneven filling of the orbitals or slight distortion can give a site a gradient or an asymmetry that the structure's symmetry forbids. Where it makes a site's atoms differ, the largest is given. An NQR line leaves out the hyperfine field of that order, which would split it.", "The remaining notes are on the crystal's structure and ground state.", "r²SCAN can choose the wrong magnetic order, or give one to a crystal that really has none."], "caution": "The crystal's structure or ground state is in some doubt; see the notes after the results.", "values": {"sites": {"Ca": {"Vzz_1e21_V_per_m2": -1.38, "asymmetry": 0.44, "isotope": "43Ca", "quadrupole_coupling_size_MHz": 1.36, "highest_NQR_line_MHz": 0.287}, "Mn": {"Vzz_1e21_V_per_m2": 1.87, "asymmetry": 0.71, "Vzz_axis": "along b", "isotope": "55Mn", "quadrupole_coupling_size_MHz": 14.9, "highest_NQR_line_MHz": 4.13}, "P": {"Vzz_1e21_V_per_m2": -0.94, "asymmetry": 0.01}}}, "structure": {"cell": {"a": 6.435, "b": 11.781, "c": 5.842}, "sites": [["Ca", "8j", 0.1761, 0.3571, 0], ["Mn", "4a", 0, 0, 0.25], ["P", "8j", 0.2218, 0.1121, 0]], "relaxed_in": "r²SCAN", "starting_structure": "a calculated one from the Alexandria database"}, "ground_state": {"method": "r²SCAN", "program": "dft", "energy_above_hull_meV_per_atom": 0, "magnetic_order": "antiferromagnetic"}, "notes_on_the_results": {"notes": ["By Löwdin's projections, Mn's d orbitals hold 5.58 electrons, and dxy + dx²−y² − (dxz + dyz)/2 − dz² is +0.02, with z along the axis of Vzz. These counts move charge from anions to cations, so they compare only between sites with like neighbours, and to about 0.03 electron. A positive imbalance makes Vzz more positive, but uneven p orbitals, which aren't counted, often outweigh it.", "The remaining notes are on the crystal's structure and ground state.", "Without a U, the gap in r²SCAN of a compound with moments on an open d shell can be several times too narrow."]}, "run_times": {"this_property": ["r²SCAN single point with electric field gradients (20 atoms, 120 k-points, spin-polarised): 32 s on 16 vCPUs (AMD EPYC).", "r²SCAN single point (20 atoms, 120 k-points, spin-polarised): 47 s on 16 vCPUs (AMD EPYC).", "Together these used 21 vCPU-minutes."]}}